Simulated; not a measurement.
{"material": "amorphous Ta₅₁Zr₂₆Ti₂₃ oxide", "family": "optical oxide films and glasses", "design": {"base": "Ta", "second": "Ti", "second_percent": 23, "third": "Zr", "third_percent": 26, "fourth": null, "fourth_percent": 0}, "nominal_atomic_percent": {"O": 69.28, "Ta": 15.67, "Ti": 7.07, "Zr": 7.99}, "method": "The learned potential PET-MAD-S 1.6 cooled 6 melts of about 102 atoms (starting temperature 3900 to 4500 K) at 87 to 98 K/ps, with its pressure corrected to DFT's, to 45% of their starting temperature, and then to 300 K in a few ps. r²SCAN+rVV10 then relaxed each glass's atoms and volume at 0 K. Springs kept the hot anions from pairing. So fast a quench leaves more disorder than a real glass has, and the composition may really crystallise or unmix. VASP then calculated the cells in r²SCAN+rVV10 at one k-point, without spin. A cell counts as relaxed if no force is over 0.15 eV/Å. A learned potential proposes how the ions follow a strain or a field, and directions in which it slides are pinned. That can leave one cell's modulus a fifth too high. The moduli are Voigt's averages, an upper bound. Neighbours are counted within 1.32 times the cation's usual distance to its three nearest anions, and their means are over the cations. The mean bond length averages each kind of bond's median. The formation energy is from the elements' crystals and molecules, whose runs had their own cutoff and k-meshes, with no correction. The electrons' responses are plain r²SCAN's. The spectrum is of independent electrons on a finer mesh, with the empty bands raised by HSE06's shift. Tauc's line is fitted where α is 30,000 to 200,000 per cm, and no gap is given where it ends well below the cells' lowest transitions. The index is at 633 nm, from ε∞ in a finite field, with that spectrum's dispersion.", "check_against_measurements": {"summary": "Against measurements on dense films and bulk glasses of oxides and oxynitrides, this method's mean error, and its root-mean-square error in a change, were: density 1% low and 5% (45 cases); Young's modulus 18% low and 21% (29 cases); index 1% high and 3% (34 cases); dielectric constant κ 3% low and 37% (76 cases); Tauc gap 13% low and 23% (31 cases, and 1 with no value). Over amorphous materials of all sorts, they were 1% high and 2% for 50 bond lengths, and 1% high and 13% for 53 coordination numbers. No formation energy or thermal conductivity was compared.", "properties": {"density": {"bar": "met", "least_change_taken_as_resolved": "12%"}, "Young's modulus": {"bar": "missed, with an error in a change of 21% (23% among films), against a bar of 11% and 64% for predicting no change", "least_change_taken_as_resolved": "26%"}, "refractive index": {"bar": "missed, with an error in a change of 4.1% among films, against a bar of 3.5% and 19% for predicting no change", "least_change_taken_as_resolved": "7%"}, "dielectric constant κ": {"bar": "missed, with an error in a change of 37% (45% among films), against a bar of 15% and 90% for predicting no change", "least_change_taken_as_resolved": "57%"}, "Tauc gap": {"bar": "missed, with an error in a change of 23%, against a bar of 9% and 39% for predicting no change", "least_change_taken_as_resolved": "26%"}, "mean bond length": {"bar": "missed, with an error in a change of 2.7% among films, against a bar of 2% and 22% for predicting no change", "least_change_taken_as_resolved": "4%"}, "mean coordination number": {"bar": "missed, with an error in a change of 13% (15% among films), against a bar of 10% and 69% for predicting no change", "least_change_taken_as_resolved": "17%"}}}, "density_g_per_cm3": {"mean": 6.217, "standard_error": 0.068, "cells": 6}, "youngs_modulus_gpa": {"mean": 97.129, "standard_error": 4.355, "cells": 6}, "refractive_index": {"mean": 2.129, "standard_error": 0.015, "cells": 4}, "static_dielectric_constant": {"mean": 18.788, "standard_error": 0.628, "cells": 4}, "tauc_gap_ev": {"mean": 4.629, "standard_error": 0.036, "cells": 4}, "mean_coordination": {"mean": 5.743, "standard_error": 0.056, "cells": 6}, "mean_bond_length_angstrom": {"mean": 1.996, "standard_error": 0.006, "cells": 6}, "formation_energy_ev_per_atom": {"mean": -3.222, "standard_error": 0.003, "cells": 6}, "reuss_lower_bound_on_youngs_modulus_gpa": 81.673, "neighbours": {"O": {"Ta": {"number": 1.294, "median_distance_angstrom": 1.966}, "Ti": {"number": 0.54, "median_distance_angstrom": 1.914}, "Zr": {"number": 0.711, "median_distance_angstrom": 2.113}}, "Ta": {"O": {"number": 5.688, "median_distance_angstrom": 1.966}}, "Ti": {"O": {"number": 5.302, "median_distance_angstrom": 1.914}}, "Zr": {"O": {"number": 6.25, "median_distance_angstrom": 2.113}}}, "spectrum": {"note": "Near and below the gap it includes the defect states that so fast a quench leaves.", "photon_energy_ev": [3.6, 4.1, 4.6, 5.1, 5.6, 6.1, 6.6, 7.1, 7.6], "epsilon_2": [0.0, 0.0, 0.026, 0.699, 2.522, 4.149, 5.241, 5.576, 5.587]}, "notes_on_the_results": {"remarks": ["HSE06's highest filled and lowest empty levels at Γ, which may be a defect's, lie 4.66, 4.38, 4.68, 4.33 eV apart in the cells. It puts the six levels on each side of the gap 1.17 eV further apart, on average, than r²SCAN does.", "Tauc's line is fitted to the cells' mean r²SCAN spectrum of independent electrons, raised by that much, where α is 30,000 to 200,000 cm⁻¹. α first reaches 10,000 cm⁻¹ at 4.80 eV and 100,000 cm⁻¹ at 5.25 eV.", "The cells' own indices are 2.118, 2.104, 2.120, 2.172, and those cells' mean density is 6.149 g/cm³."]}, "run_times": ["melt and quench on the learned potential PET-MAD-S 1.6 (with VASP's single points, to correct its pressure), 6 runs (101 to 104 atoms): 7,155 to 9,514 s each on 4 vCPUs (AMD EPYC).", "r²SCAN+rVV10 relaxation in VASP, 6 runs (101 to 104 atoms): 836 to 4,045 s each on 16 vCPUs (AMD EPYC, Intel Xeon).", "r²SCAN response to a field in VASP, 4 runs (101 atoms): 1,517 to 2,894 s each on 16 vCPUs (AMD EPYC, Intel Xeon).", "r²SCAN+rVV10 force constants in VASP, 4 runs (101 atoms): 440 to 770 s each on 16 vCPUs (AMD EPYC).", "r²SCAN+rVV10 elastic constants in VASP, 6 runs (101 to 104 atoms): 1,084 to 1,925 s each on 16 vCPUs (AMD EPYC, Intel Xeon).", "HSE06 levels in VASP, 4 runs (101 atoms): 216 to 322 s each on 16 vCPUs (AMD EPYC, Intel Xeon).", "r²SCAN optical spectrum in VASP, 4 runs (101 atoms): 733 to 838 s each on 16 vCPUs (AMD EPYC, Intel Xeon)."]}